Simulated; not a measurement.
{"material": "amorphous LuTbO₃ on GaN", "family": "amorphous insulators on GaN and silicon carbide", "design": {"channel": "GaN", "host": "Tb", "guest": "Lu", "share": 0.5, "nitrogen": 0}, "what": "one periodic stack of amorphous LuTbO₃ and GaN(0001), with two interfaces", "formula": "Ga120Lu21Tb21H18N120O72", "method": "Quenched from the melt with the learned potential PET-MAD, and partly relaxed in r²SCAN (our DFT code) with the channel's inner planes held. The barriers use this stack's line-up, HSE06 edges for the channel, and dielectric-dependent PBE0 edges for the vibrating glass. The channel is two mirrored halves, whose backs are capped with hydrogen and face each other across a gap.", "check_against_measurements": {"summary": "Barriers for holes were compared with 18 photoemission values from three groups, mostly of simple oxides on GaN. A change of insulator within one group's values was 0.63 eV off, against 1.03 eV for predicting no change, but among the metal oxides alone it was hardly better than predicting no change. Barriers for electrons failed the same check (1.6 eV off, no better than no change), and oxynitrides, the interface's own dipole and the other properties are unchecked.", "properties": {"barrier for holes": {"bar": "missed, with an error in a change of 0.63 eV, where 0.5 was allowed and predicting no change gives 1.03", "least_change_taken_as_resolved": "0.65 eV"}}, "failed": {"barrier for electrons": "an error in a change of 1.63 eV, against a bar of 0.50 and 1.60 for predicting no change"}}, "known_limit": "Against 12 measured cases on GaN and SiC, ten of this method's conduction edges were within about 0.8 eV, as often high as low. MgO's was about 3 eV too low, and that of an oxide of Al and Ti 1.5 eV too high. So a change in the barrier for electrons between insulators was no better than predicting none. Where our DFT code holds a lanthanide's 4f shell in the core, it uses pslibrary's PAW files with an added f projector. That projector was set by agreement with VASP, so a repeat in VASP isn't wholly independent.", "caveats": ["The learned potential treated Tb as Y. DFT has Tb with its 4f shell in the core, so the edges leave out any 4f levels.", "By our own rule, a cell is partly crystallised if its cations' strongest Bragg peak is over half a perfect crystal's. Glassy ones have 0.15 to 0.4 of it, and some lie between.", "The hybrid's gaps of these glasses can miss those of real films by about 2 eV either way. Silica's is 9.9 eV against a measured 8.9 (Afanas'ev and Stesmans, 2000), and MgO's barriers on GaN are 2.3 eV for holes and 0.1 for electrons, against a measured 1.2 and 2.8 (Supardan and colleagues, 2019)."], "quench_ps": 13.8, "partly_crystallised": false, "strongest_bragg_peak_of_the_cations": 0.267, "barriers_ev": {"electrons": 1.25, "holes": 1.132}, "r2scan_gap_at_one_k_point_ev": 2.396, "largest_force_left_ev_angstrom": 0.1, "structure_from_learned_potential": {"lattice_angstrom": [[9.567, 5.524, 0.0], [-9.567, 5.524, 0.0], [0.0, 0.0, 45.504]], "sites_fractional": [["Ga", 0.9997, 0.506, 0.6173], ["Ga", 0.1695, 0.8353, 0.614], ["Ga", 0.9941, 0.9948, 0.6171], ["Ga", 0.1713, 0.3417, 0.6188], ["Ga", 0.3304, 0.6675, 0.616], ["Ga", 0.3323, 0.165, 0.6077], ["Ga", 0.5029, 0.4978, 0.6178], ["Ga", 0.6547, 0.8259, 0.6157], ["Ga", 0.5113, 0.0043, 0.6143], ["Ga", 0.6644, 0.3279, 0.6173], ["Ga", 0.8337, 0.674, 0.6174], ["Ga", 0.8417, 0.1714, 0.6193], ["N", 0.1641, 0.6668, 0.6013], ["N", 0.3402, 0.0026, 0.6009], ["N", 0.1638, 0.167, 0.6041], ["N", 0.3372, 0.501, 0.6031], ["N", 0.4951, 0.8319, 0.6005], ["N", 0.5008, 0.3313, 0.6018], ["N", 0.6656, 0.6639, 0.6021], ["N", 0.8287, 0.998, 0.6039], ["N", 0.6774, 0.1723, 0.6019], ["N", 0.8287, 0.5016, 0.604], ["N", 0.001, 0.8351, 0.6018], ["N", 0.0048, 0.3389, 0.6035], ["Ga", 0.1662, 0.6657, 0.5591], ["Ga", 0.3345, 0.9985, 0.5579], ["Ga", 0.1637, 0.167, 0.5591], ["Ga", 0.334, 0.5002, 0.5601], ["Ga", 0.4993, 0.8325, 0.5587], ["Ga", 0.5028, 0.3357, 0.5585], ["Ga", 0.6668, 0.6663, 0.5596], ["Ga", 0.8318, 0.0, 0.5603], ["Ga", 0.6692, 0.1681, 0.5595], ["Ga", 0.8331, 0.5006, 0.5604], ["Ga", 0.9993, 0.8331, 0.5592], ["Ga", 0.0002, 0.3341, 0.5604], ["N", 0.0, 0.5, 0.5455], ["N", 0.1667, 0.8333, 0.5455], ["N", 0.0, 0.0, 0.5455], ["N", 0.1667, 0.3333, 0.5455], ["N", 0.3333, 0.6667, 0.5455], ["N", 0.3333, 0.1667, 0.5455], ["N", 0.5, 0.5, 0.5455], ["N", 0.6667, 0.8333, 0.5455], ["N", 0.5, 0.0, 0.5455], ["N", 0.6667, 0.3333, 0.5455], ["N", 0.8333, 0.6667, 0.5455], ["N", 0.8333, 0.1667, 0.5455], ["Ga", 0.0, 0.5, 0.5024], ["Ga", 0.1667, 0.8333, 0.5024], ["Ga", 0.0, 0.0, 0.5024], ["Ga", 0.1667, 0.3333, 0.5024], ["Ga", 0.3333, 0.6667, 0.5024], ["Ga", 0.3333, 0.1667, 0.5024], ["Ga", 0.5, 0.5, 0.5024], ["Ga", 0.6667, 0.8333, 0.5024], ["Ga", 0.5, 0.0, 0.5024], ["Ga", 0.6667, 0.3333, 0.5024], ["Ga", 0.8333, 0.6667, 0.5024], ["Ga", 0.8333, 0.1667, 0.5024], ["N", 0.1667, 0.6667, 0.4884], ["N", 0.3333, 1.0, 0.4884], ["N", 0.1667, 0.1667, 0.4884], ["N", 0.3333, 0.5, 0.4884], ["N", 0.5, 0.8333, 0.4884], ["N", 0.5, 0.3333, 0.4884], ["N", 0.6667, 0.6667, 0.4884], ["N", 0.8333, 1.0, 0.4884], ["N", 0.6667, 0.1667, 0.4884], ["N", 0.8333, 0.5, 0.4884], ["N", 0.0, 0.8333, 0.4884], ["N", 1.0, 0.3333, 0.4884], ["Ga", 0.1667, 0.6667, 0.4454], ["Ga", 0.3333, 1.0, 0.4454], ["Ga", 0.1667, 0.1667, 0.4454], ["Ga", 0.3333, 0.5, 0.4454], ["Ga", 0.5, 0.8333, 0.4454], ["Ga", 0.5, 0.3333, 0.4454], ["Ga", 0.6667, 0.6667, 0.4454], ["Ga", 0.8333, 1.0, 0.4454], ["Ga", 0.6667, 0.1667, 0.4454], ["Ga", 0.8333, 0.5, 0.4454], ["Ga", 0.0, 0.8333, 0.4454], ["Ga", 1.0, 0.3333, 0.4454], ["N", 0.0, 0.5, 0.4313], ["N", 0.1667, 0.8333, 0.4313], ["N", 0.0, 0.0, 0.4313], ["N", 0.1667, 0.3333, 0.4313], ["N", 0.3333, 0.6667, 0.4313], ["N", 0.3333, 0.1667, 0.4313], ["N", 0.5, 0.5, 0.4313], ["N", 0.6667, 0.8333, 0.4313], ["N", 0.5, 0.0, 0.4313], ["N", 0.6667, 0.3333, 0.4313], ["N", 0.8333, 0.6667, 0.4313], ["N", 0.8333, 0.1667, 0.4313], ["Ga", 0.0, 0.5, 0.3883], ["Ga", 0.1667, 0.8333, 0.3883], ["Ga", 0.0, 0.0, 0.3883], ["Ga", 0.1667, 0.3333, 0.3883], ["Ga", 0.3333, 0.6667, 0.3883], ["Ga", 0.3333, 0.1667, 0.3883], ["Ga", 0.5, 0.5, 0.3883], ["Ga", 0.6667, 0.8333, 0.3883], ["Ga", 0.5, 0.0, 0.3883], ["Ga", 0.6667, 0.3333, 0.3883], ["Ga", 0.8333, 0.6667, 0.3883], ["Ga", 0.8333, 0.1667, 0.3883], ["N", 0.1667, 0.6667, 0.3742], ["N", 0.3333, 1.0, 0.3742], ["N", 0.1667, 0.1667, 0.3742], ["N", 0.3333, 0.5, 0.3742], ["N", 0.5, 0.8333, 0.3742], ["N", 0.5, 0.3333, 0.3742], ["N", 0.6667, 0.6667, 0.3742], ["N", 0.8333, 1.0, 0.3742], ["N", 0.6667, 0.1667, 0.3742], ["N", 0.8333, 0.5, 0.3742], ["N", 0.0, 0.8333, 0.3742], ["N", 1.0, 0.3333, 0.3742], ["H", 0.3333, 1.0, 0.3518], ["H", 0.1667, 0.1667, 0.3518], ["H", 0.3333, 0.5, 0.3518], ["H", 0.5, 0.8333, 0.3518], ["H", 0.6667, 0.6667, 0.3518], ["H", 0.6667, 0.1667, 0.3518], ["H", 0.8333, 0.5, 0.3518], ["H", 0.0, 0.8333, 0.3518], ["H", 1.0, 0.3333, 0.3518], ["Ga", 0.998, 0.4974, 0.999], ["Ga", 0.1662, 0.832, 0.0091], ["Ga", 0.9957, 0.997, 0.9997], ["Ga", 0.1637, 0.3328, 0.9994], ["Ga", 0.3338, 0.6705, 0.0006], ["Ga", 0.3263, 0.1635, 0.9977], ["Ga", 0.5014, 0.5083, 0.0013], ["Ga", 0.6629, 0.8392, 0.9996], ["Ga", 0.5036, 0.0071, 0.9995], ["Ga", 0.6643, 0.3374, 0.9977], ["Ga", 0.8327, 0.6642, 0.0016], ["Ga", 0.8321, 0.169, 0.0015], ["N", 0.164, 0.6642, 0.015], ["N", 0.3329, 0.0019, 0.0139], ["N", 0.163, 0.165, 0.0135], ["N", 0.3301, 0.5013, 0.014], ["N", 0.4976, 0.8379, 0.0146], ["N", 0.4948, 0.3329, 0.0125], ["N", 0.6697, 0.6741, 0.0147], ["N", 0.8319, 0.0004, 0.0143], ["N", 0.6662, 0.1731, 0.0144], ["N", 0.8318, 0.4975, 0.0142], ["N", 0.9994, 0.8335, 0.0151], ["N", 0.0004, 0.335, 0.0147], ["Ga", 0.1661, 0.6638, 0.0582], ["Ga", 0.336, 0.0029, 0.0577], ["Ga", 0.1666, 0.1668, 0.0565], ["Ga", 0.3326, 0.4996, 0.0569], ["Ga", 0.5002, 0.8342, 0.0571], ["Ga", 0.4999, 0.3331, 0.0561], ["Ga", 0.6669, 0.6681, 0.0572], ["Ga", 0.8329, 0.9998, 0.057], ["Ga", 0.6671, 0.1683, 0.0569], ["Ga", 0.8329, 0.4985, 0.0568], ["Ga", 0.998, 0.8336, 0.0584], ["Ga", 0.0004, 0.3335, 0.0571], ["N", 0.0, 0.5, 0.0711], ["N", 0.1667, 0.8333, 0.0711], ["N", 0.0, 0.0, 0.0711], ["N", 0.1667, 0.3333, 0.0711], ["N", 0.3333, 0.6667, 0.0711], ["N", 0.3333, 0.1667, 0.0711], ["N", 0.5, 0.5, 0.0711], ["N", 0.6667, 0.8333, 0.0711], ["N", 0.5, 0.0, 0.0711], ["N", 0.6667, 0.3333, 0.0711], ["N", 0.8333, 0.6667, 0.0711], ["N", 0.8333, 0.1667, 0.0711], ["Ga", 0.0, 0.5, 0.1142], ["Ga", 0.1667, 0.8333, 0.1142], ["Ga", 0.0, 0.0, 0.1142], ["Ga", 0.1667, 0.3333, 0.1142], ["Ga", 0.3333, 0.6667, 0.1142], ["Ga", 0.3333, 0.1667, 0.1142], ["Ga", 0.5, 0.5, 0.1142], ["Ga", 0.6667, 0.8333, 0.1142], ["Ga", 0.5, 0.0, 0.1142], ["Ga", 0.6667, 0.3333, 0.1142], ["Ga", 0.8333, 0.6667, 0.1142], ["Ga", 0.8333, 0.1667, 0.1142], ["N", 0.1667, 0.6667, 0.1282], ["N", 0.3333, 1.0, 0.1282], ["N", 0.1667, 0.1667, 0.1282], ["N", 0.3333, 0.5, 0.1282], ["N", 0.5, 0.8333, 0.1282], ["N", 0.5, 0.3333, 0.1282], ["N", 0.6667, 0.6667, 0.1282], ["N", 0.8333, 1.0, 0.1282], ["N", 0.6667, 0.1667, 0.1282], ["N", 0.8333, 0.5, 0.1282], ["N", 0.0, 0.8333, 0.1282], ["N", 1.0, 0.3333, 0.1282], ["Ga", 0.1667, 0.6667, 0.1712], ["Ga", 0.3333, 1.0, 0.1712], ["Ga", 0.1667, 0.1667, 0.1712], ["Ga", 0.3333, 0.5, 0.1712], ["Ga", 0.5, 0.8333, 0.1712], ["Ga", 0.5, 0.3333, 0.1712], ["Ga", 0.6667, 0.6667, 0.1712], ["Ga", 0.8333, 1.0, 0.1712], ["Ga", 0.6667, 0.1667, 0.1712], ["Ga", 0.8333, 0.5, 0.1712], ["Ga", 0.0, 0.8333, 0.1712], ["Ga", 1.0, 0.3333, 0.1712], ["N", 0.0, 0.5, 0.1853], ["N", 0.1667, 0.8333, 0.1853], ["N", 0.0, 0.0, 0.1853], ["N", 0.1667, 0.3333, 0.1853], ["N", 0.3333, 0.6667, 0.1853], ["N", 0.3333, 0.1667, 0.1853], ["N", 0.5, 0.5, 0.1853], ["N", 0.6667, 0.8333, 0.1853], ["N", 0.5, 0.0, 0.1853], ["N", 0.6667, 0.3333, 0.1853], ["N", 0.8333, 0.6667, 0.1853], ["N", 0.8333, 0.1667, 0.1853], ["Ga", 0.0, 0.5, 0.2283], ["Ga", 0.1667, 0.8333, 0.2283], ["Ga", 0.0, 0.0, 0.2283], ["Ga", 0.1667, 0.3333, 0.2283], ["Ga", 0.3333, 0.6667, 0.2283], ["Ga", 0.3333, 0.1667, 0.2283], ["Ga", 0.5, 0.5, 0.2283], ["Ga", 0.6667, 0.8333, 0.2283], ["Ga", 0.5, 0.0, 0.2283], ["Ga", 0.6667, 0.3333, 0.2283], ["Ga", 0.8333, 0.6667, 0.2283], ["Ga", 0.8333, 0.1667, 0.2283], ["N", 0.1667, 0.6667, 0.2424], ["N", 0.3333, 1.0, 0.2424], ["N", 0.1667, 0.1667, 0.2424], ["N", 0.3333, 0.5, 0.2424], ["N", 0.5, 0.8333, 0.2424], ["N", 0.5, 0.3333, 0.2424], ["N", 0.6667, 0.6667, 0.2424], ["N", 0.8333, 1.0, 0.2424], ["N", 0.6667, 0.1667, 0.2424], ["N", 0.8333, 0.5, 0.2424], ["N", 0.0, 0.8333, 0.2424], ["N", 1.0, 0.3333, 0.2424], ["H", 0.3333, 1.0, 0.2648], ["H", 0.1667, 0.1667, 0.2648], ["H", 0.3333, 0.5, 0.2648], ["H", 0.5, 0.8333, 0.2648], ["H", 0.6667, 0.6667, 0.2648], ["H", 0.6667, 0.1667, 0.2648], ["H", 0.8333, 0.5, 0.2648], ["H", 0.0, 0.8333, 0.2648], ["H", 1.0, 0.3333, 0.2648], ["O", 0.3752, 0.8606, 0.7638], ["O", 0.425, 0.6237, 0.7648], ["Lu", 0.9353, 0.7813, 0.7556], ["O", 0.6182, 0.5399, 0.9078], ["O", 0.5177, 0.0318, 0.9598], ["Lu", 0.1359, 0.9521, 0.8127], ["O", 0.8758, 0.9886, 0.8471], ["Lu", 0.0249, 0.196, 0.8237], ["O", 0.5598, 0.0297, 0.8438], ["O", 0.5442, 0.7447, 0.8305], ["O", 0.2056, 0.1545, 0.8307], ["O", 0.1507, 0.3841, 0.7933], ["O", 0.7507, 0.5707, 0.7708], ["O", 0.3828, 0.4222, 0.7143], ["Lu", 0.6898, 0.1487, 0.6861], ["O", 0.1537, 0.3265, 0.9587], ["O", 0.6442, 0.3067, 0.6583], ["O", 0.452, 0.1144, 0.7905], ["O", 0.5464, 0.011, 0.6533], ["O", 0.9542, 0.9297, 0.7167], ["Lu", 0.7677, 0.8533, 0.684], ["O", 0.1009, 0.0804, 0.9007], ["Tb", 0.4755, 0.8551, 0.9325], ["O", 0.2641, 0.9019, 0.8408], ["O", 0.0653, 0.5419, 0.9019], ["Tb", 0.4683, 0.2927, 0.6901], ["Lu", 0.6987, 0.1971, 0.934], ["O", 0.2145, 0.8497, 0.7141], ["Lu", 0.7264, 0.0291, 0.8708], ["Lu", 0.248, 0.2689, 0.875], ["O", 0.8649, 0.1837, 0.9018], ["Tb", 0.3749, 0.543, 0.8096], ["O", 0.7694, 0.3766, 0.8988], ["O", 0.0349, 0.6359, 0.7712], ["O", 0.6172, 0.6932, 0.7107], ["Lu", 0.4345, 0.5972, 0.6814], ["O", 0.9252, 0.6528, 0.7171], ["Tb", 0.3441, 0.0334, 0.7443], ["O", 0.9885, 0.9755, 0.9593], ["O", 0.9258, 0.7964, 0.813], ["O", 0.5788, 0.0365, 0.902], ["Lu", 0.631, 0.4155, 0.8736], ["Tb", 0.1948, 0.7039, 0.8701], ["O", 0.6072, 0.7758, 0.6541], ["O", 0.8337, 0.1682, 0.9615], ["Tb", 0.9878, 0.1467, 0.9356], ["Tb", 0.1095, 0.1567, 0.6858], ["O", 0.3672, 0.6916, 0.8949], ["Lu", 0.4203, 0.0408, 0.8758], ["Lu", 0.0318, 0.3952, 0.6851], ["O", 0.6386, 0.3469, 0.8294], ["O", 0.7277, 0.623, 0.853], ["Lu", 0.8921, 0.0473, 0.7442], ["Tb", 0.4257, 0.8721, 0.8107], ["Lu", 0.8382, 0.4622, 0.7454], ["Tb", 0.1447, 0.9549, 0.9295], ["O", 0.6436, 0.8418, 0.9591], ["Tb", 0.8757, 0.8201, 0.8728], ["Tb", 0.5102, 0.626, 0.8766], ["Tb", 0.6797, 0.1833, 0.8065], ["Lu", 0.5698, 0.542, 0.7449], ["Lu", 0.2315, 0.391, 0.7472], ["O", 0.8434, 0.2138, 0.8384], ["Tb", 0.7969, 0.5052, 0.6798], ["O", 0.726, 0.9958, 0.7121], ["O", 0.1783, 0.3479, 0.6597], ["Tb", 0.2096, 0.516, 0.9315], ["O", 0.4969, 0.4621, 0.6573], ["O", 0.9845, 0.5193, 0.6576], ["O", 0.4075, 0.3869, 0.7772], ["O", 0.3949, 0.7422, 0.7108], ["O", 0.2601, 0.6536, 0.8234], ["O", 0.277, 0.8876, 0.9045], ["Lu", 0.8959, 0.5516, 0.9298], ["O", 0.4287, 0.4348, 0.8463], ["O", 0.6628, 0.3499, 0.9565], ["O", 0.3085, 0.1454, 0.9571], ["O", 0.142, 0.9488, 0.768], ["O", 0.8752, 0.192, 0.6596], ["O", 0.5009, 0.0976, 0.7092], ["O", 0.0519, 0.2285, 0.7238], ["O", 0.9795, 0.5467, 0.8426], ["O", 0.8407, 0.3482, 0.7069], ["O", 0.0139, 0.5052, 0.9591], ["O", 0.3257, 0.6871, 0.9607], ["Tb", 0.8152, 0.563, 0.8157], ["O", 0.9825, 0.9797, 0.6578], ["Lu", 0.0592, 0.509, 0.803], ["Tb", 0.4251, 0.2741, 0.8119], ["O", 0.2643, 0.1184, 0.7013], ["O", 0.1172, 0.3461, 0.86], ["O", 0.754, 0.8177, 0.7605], ["O", 0.8435, 0.6636, 0.9617], ["O", 0.8429, 0.7005, 0.6586], ["Tb", 0.3662, 0.8688, 0.6785], ["Lu", 0.704, 0.7079, 0.9396], ["Lu", 0.939, 0.3672, 0.8733], ["O", 0.6422, 0.4215, 0.7193], ["O", 0.1401, 0.4951, 0.7249], ["O", 0.9633, 0.7575, 0.9081], ["O", 0.3132, 0.6657, 0.6557], ["O", 0.9518, 0.0608, 0.7879], ["O", 0.1976, 0.868, 0.6529], ["Lu", 0.2124, 0.6966, 0.74], ["O", 0.4353, 0.2344, 0.8884], ["Tb", 0.7564, 0.8707, 0.8066], ["O", 0.3296, 0.4229, 0.9081], ["Tb", 0.4527, 0.3528, 0.936], ["Tb", 0.0493, 0.8378, 0.6859], ["Tb", 0.5566, 0.8345, 0.7437], ["O", 0.7001, 0.8255, 0.8956], ["O", 0.647, 0.9793, 0.7863], ["O", 0.5194, 0.5375, 0.9616], ["O", 0.8458, 0.3697, 0.7858]]}, "structure_after_r2scan": {"lattice_angstrom": [[9.567, 5.524, 0.0], [-9.567, 5.524, 0.0], [0.0, 0.0, 45.504]], "sites_fractional": [["Ga", 0.9994, 0.507, 0.6159], ["Ga", 0.1712, 0.8342, 0.6137], ["Ga", 0.9947, 0.9941, 0.6182], ["Ga", 0.1733, 0.3377, 0.6184], ["Ga", 0.3292, 0.6618, 0.6162], ["Ga", 0.3332, 0.1647, 0.6083], ["Ga", 0.5045, 0.4967, 0.6188], ["Ga", 0.6539, 0.8246, 0.6169], ["Ga", 0.5138, 0.0054, 0.6144], ["Ga", 0.6657, 0.3267, 0.6175], ["Ga", 0.835, 0.6741, 0.6175], ["Ga", 0.8426, 0.1706, 0.6189], ["N", 0.166, 0.6661, 0.6008], ["N", 0.3421, 0.003, 0.601], ["N", 0.1635, 0.1642, 0.6037], ["N", 0.3391, 0.4984, 0.6029], ["N", 0.4939, 0.8301, 0.6011], ["N", 0.5021, 0.3307, 0.602], ["N", 0.6662, 0.6639, 0.6025], ["N", 0.8291, 0.9963, 0.6041], ["N", 0.6792, 0.1723, 0.6016], ["N", 0.8279, 0.5013, 0.6034], ["N", 0.0026, 0.8352, 0.6021], ["N", 0.0071, 0.3394, 0.6034], ["Ga", 0.1667, 0.6658, 0.5589], ["Ga", 0.3348, 0.9989, 0.5582], ["Ga", 0.1637, 0.1665, 0.5593], ["Ga", 0.3345, 0.4999, 0.5602], ["Ga", 0.4991, 0.8322, 0.5592], ["Ga", 0.5028, 0.3358, 0.559], ["Ga", 0.6666, 0.6662, 0.5601], ["Ga", 0.8318, 0.9995, 0.5607], ["Ga", 0.6694, 0.1683, 0.5594], ["Ga", 0.8324, 0.5006, 0.5603], ["Ga", 0.9993, 0.8332, 0.5596], ["Ga", 0.0007, 0.3342, 0.5604], ["N", 0.0, 0.5, 0.5455], ["N", 0.1667, 0.8333, 0.5455], ["N", 0.0, 0.0, 0.5455], ["N", 0.1667, 0.3333, 0.5455], ["N", 0.3333, 0.6667, 0.5455], ["N", 0.3333, 0.1667, 0.5455], ["N", 0.5, 0.5, 0.5455], ["N", 0.6667, 0.8333, 0.5455], ["N", 0.5, 0.0, 0.5455], ["N", 0.6667, 0.3333, 0.5455], ["N", 0.8333, 0.6667, 0.5455], ["N", 0.8333, 0.1667, 0.5455], ["Ga", 0.0, 0.5, 0.5024], ["Ga", 0.1667, 0.8333, 0.5024], ["Ga", 0.0, 0.0, 0.5024], ["Ga", 0.1667, 0.3333, 0.5024], ["Ga", 0.3333, 0.6667, 0.5024], ["Ga", 0.3333, 0.1667, 0.5024], ["Ga", 0.5, 0.5, 0.5024], ["Ga", 0.6667, 0.8333, 0.5024], ["Ga", 0.5, 0.0, 0.5024], ["Ga", 0.6667, 0.3333, 0.5024], ["Ga", 0.8333, 0.6667, 0.5024], ["Ga", 0.8333, 0.1667, 0.5024], ["N", 0.1667, 0.6667, 0.4884], ["N", 0.3333, 1.0, 0.4884], ["N", 0.1667, 0.1667, 0.4884], ["N", 0.3333, 0.5, 0.4884], ["N", 0.5, 0.8333, 0.4884], ["N", 0.5, 0.3333, 0.4884], ["N", 0.6667, 0.6667, 0.4884], ["N", 0.8333, 1.0, 0.4884], ["N", 0.6667, 0.1667, 0.4884], ["N", 0.8333, 0.5, 0.4884], ["N", 0.0, 0.8333, 0.4884], ["N", 1.0, 0.3333, 0.4884], ["Ga", 0.1667, 0.6667, 0.4454], ["Ga", 0.3333, 1.0, 0.4454], ["Ga", 0.1667, 0.1667, 0.4454], ["Ga", 0.3333, 0.5, 0.4454], ["Ga", 0.5, 0.8333, 0.4454], ["Ga", 0.5, 0.3333, 0.4454], ["Ga", 0.6667, 0.6667, 0.4454], ["Ga", 0.8333, 1.0, 0.4454], ["Ga", 0.6667, 0.1667, 0.4454], ["Ga", 0.8333, 0.5, 0.4454], ["Ga", 0.0, 0.8333, 0.4454], ["Ga", 1.0, 0.3333, 0.4454], ["N", 0.0, 0.5, 0.4313], ["N", 0.1667, 0.8333, 0.4313], ["N", 0.0, 0.0, 0.4313], ["N", 0.1667, 0.3333, 0.4313], ["N", 0.3333, 0.6667, 0.4313], ["N", 0.3333, 0.1667, 0.4313], ["N", 0.5, 0.5, 0.4313], ["N", 0.6667, 0.8333, 0.4313], ["N", 0.5, 0.0, 0.4313], ["N", 0.6667, 0.3333, 0.4313], ["N", 0.8333, 0.6667, 0.4313], ["N", 0.8333, 0.1667, 0.4313], ["Ga", 0.0, 0.5, 0.3883], ["Ga", 0.1667, 0.8333, 0.3883], ["Ga", 0.0, 0.0, 0.3883], ["Ga", 0.1667, 0.3333, 0.3883], ["Ga", 0.3333, 0.6667, 0.3883], ["Ga", 0.3333, 0.1667, 0.3883], ["Ga", 0.5, 0.5, 0.3883], ["Ga", 0.6667, 0.8333, 0.3883], ["Ga", 0.5, 0.0, 0.3883], ["Ga", 0.6667, 0.3333, 0.3883], ["Ga", 0.8333, 0.6667, 0.3883], ["Ga", 0.8333, 0.1667, 0.3883], ["N", 0.1667, 0.6667, 0.3742], ["N", 0.3333, 1.0, 0.3742], ["N", 0.1667, 0.1667, 0.3742], ["N", 0.3333, 0.5, 0.3742], ["N", 0.5, 0.8333, 0.3742], ["N", 0.5, 0.3333, 0.3742], ["N", 0.6667, 0.6667, 0.3742], ["N", 0.8333, 1.0, 0.3742], ["N", 0.6667, 0.1667, 0.3742], ["N", 0.8333, 0.5, 0.3742], ["N", 0.0, 0.8333, 0.3742], ["N", 1.0, 0.3333, 0.3742], ["H", 0.3333, 1.0, 0.3518], ["H", 0.1667, 0.1667, 0.3518], ["H", 0.3333, 0.5, 0.3518], ["H", 0.5, 0.8333, 0.3518], ["H", 0.6667, 0.6667, 0.3518], ["H", 0.6667, 0.1667, 0.3518], ["H", 0.8333, 0.5, 0.3518], ["H", 0.0, 0.8333, 0.3518], ["H", 1.0, 0.3333, 0.3518], ["Ga", 0.9985, 0.4972, 0.9993], ["Ga", 0.167, 0.8313, 0.0092], ["Ga", 0.9955, 0.9956, 0.9997], ["Ga", 0.1639, 0.3314, 0.9997], ["Ga", 0.3332, 0.6698, 0.0008], ["Ga", 0.3251, 0.1608, 0.9982], ["Ga", 0.5003, 0.5066, 0.0013], ["Ga", 0.6626, 0.8387, 0.9994], ["Ga", 0.5037, 0.0058, 0.9993], ["Ga", 0.6649, 0.3358, 0.9975], ["Ga", 0.8343, 0.6642, 0.0004], ["Ga", 0.8331, 0.1687, 0.0014], ["N", 0.164, 0.6636, 0.0154], ["N", 0.3339, 0.0009, 0.0143], ["N", 0.1624, 0.1634, 0.0139], ["N", 0.3302, 0.5008, 0.0142], ["N", 0.4979, 0.8371, 0.0147], ["N", 0.4949, 0.3318, 0.0124], ["N", 0.6704, 0.673, 0.0141], ["N", 0.8319, 0.9996, 0.0143], ["N", 0.6668, 0.1721, 0.0143], ["N", 0.8318, 0.4978, 0.014], ["N", 0.9994, 0.8321, 0.0149], ["N", 0.0009, 0.3345, 0.0148], ["Ga", 0.1661, 0.6637, 0.0582], ["Ga", 0.3362, 0.0028, 0.0577], ["Ga", 0.1663, 0.1666, 0.0566], ["Ga", 0.3325, 0.4995, 0.0569], ["Ga", 0.5003, 0.8342, 0.057], ["Ga", 0.4998, 0.3329, 0.056], ["Ga", 0.6673, 0.6682, 0.0568], ["Ga", 0.8328, 0.9998, 0.0569], ["Ga", 0.6671, 0.1682, 0.0567], ["Ga", 0.8327, 0.4988, 0.0566], ["Ga", 0.9977, 0.8333, 0.0581], ["Ga", 0.0004, 0.3334, 0.057], ["N", 0.0, 0.5, 0.0711], ["N", 0.1667, 0.8333, 0.0711], ["N", 0.0, 0.0, 0.0711], ["N", 0.1667, 0.3333, 0.0711], ["N", 0.3333, 0.6667, 0.0711], ["N", 0.3333, 0.1667, 0.0711], ["N", 0.5, 0.5, 0.0711], ["N", 0.6667, 0.8333, 0.0711], ["N", 0.5, 0.0, 0.0711], ["N", 0.6667, 0.3333, 0.0711], ["N", 0.8333, 0.6667, 0.0711], ["N", 0.8333, 0.1667, 0.0711], ["Ga", 0.0, 0.5, 0.1142], ["Ga", 0.1667, 0.8333, 0.1142], ["Ga", 0.0, 0.0, 0.1142], ["Ga", 0.1667, 0.3333, 0.1142], ["Ga", 0.3333, 0.6667, 0.1142], ["Ga", 0.3333, 0.1667, 0.1142], ["Ga", 0.5, 0.5, 0.1142], ["Ga", 0.6667, 0.8333, 0.1142], ["Ga", 0.5, 0.0, 0.1142], ["Ga", 0.6667, 0.3333, 0.1142], ["Ga", 0.8333, 0.6667, 0.1142], ["Ga", 0.8333, 0.1667, 0.1142], ["N", 0.1667, 0.6667, 0.1282], ["N", 0.3333, 1.0, 0.1282], ["N", 0.1667, 0.1667, 0.1282], ["N", 0.3333, 0.5, 0.1282], ["N", 0.5, 0.8333, 0.1282], ["N", 0.5, 0.3333, 0.1282], ["N", 0.6667, 0.6667, 0.1282], ["N", 0.8333, 1.0, 0.1282], ["N", 0.6667, 0.1667, 0.1282], ["N", 0.8333, 0.5, 0.1282], ["N", 0.0, 0.8333, 0.1282], ["N", 1.0, 0.3333, 0.1282], ["Ga", 0.1667, 0.6667, 0.1712], ["Ga", 0.3333, 1.0, 0.1712], ["Ga", 0.1667, 0.1667, 0.1712], ["Ga", 0.3333, 0.5, 0.1712], ["Ga", 0.5, 0.8333, 0.1712], ["Ga", 0.5, 0.3333, 0.1712], ["Ga", 0.6667, 0.6667, 0.1712], ["Ga", 0.8333, 1.0, 0.1712], ["Ga", 0.6667, 0.1667, 0.1712], ["Ga", 0.8333, 0.5, 0.1712], ["Ga", 0.0, 0.8333, 0.1712], ["Ga", 1.0, 0.3333, 0.1712], ["N", 0.0, 0.5, 0.1853], ["N", 0.1667, 0.8333, 0.1853], ["N", 0.0, 0.0, 0.1853], ["N", 0.1667, 0.3333, 0.1853], ["N", 0.3333, 0.6667, 0.1853], ["N", 0.3333, 0.1667, 0.1853], ["N", 0.5, 0.5, 0.1853], ["N", 0.6667, 0.8333, 0.1853], ["N", 0.5, 0.0, 0.1853], ["N", 0.6667, 0.3333, 0.1853], ["N", 0.8333, 0.6667, 0.1853], ["N", 0.8333, 0.1667, 0.1853], ["Ga", 0.0, 0.5, 0.2283], ["Ga", 0.1667, 0.8333, 0.2283], ["Ga", 0.0, 0.0, 0.2283], ["Ga", 0.1667, 0.3333, 0.2283], ["Ga", 0.3333, 0.6667, 0.2283], ["Ga", 0.3333, 0.1667, 0.2283], ["Ga", 0.5, 0.5, 0.2283], ["Ga", 0.6667, 0.8333, 0.2283], ["Ga", 0.5, 0.0, 0.2283], ["Ga", 0.6667, 0.3333, 0.2283], ["Ga", 0.8333, 0.6667, 0.2283], ["Ga", 0.8333, 0.1667, 0.2283], ["N", 0.1667, 0.6667, 0.2424], ["N", 0.3333, 1.0, 0.2424], ["N", 0.1667, 0.1667, 0.2424], ["N", 0.3333, 0.5, 0.2424], ["N", 0.5, 0.8333, 0.2424], ["N", 0.5, 0.3333, 0.2424], ["N", 0.6667, 0.6667, 0.2424], ["N", 0.8333, 1.0, 0.2424], ["N", 0.6667, 0.1667, 0.2424], ["N", 0.8333, 0.5, 0.2424], ["N", 0.0, 0.8333, 0.2424], ["N", 1.0, 0.3333, 0.2424], ["H", 0.3333, 1.0, 0.2648], ["H", 0.1667, 0.1667, 0.2648], ["H", 0.3333, 0.5, 0.2648], ["H", 0.5, 0.8333, 0.2648], ["H", 0.6667, 0.6667, 0.2648], ["H", 0.6667, 0.1667, 0.2648], ["H", 0.8333, 0.5, 0.2648], ["H", 0.0, 0.8333, 0.2648], ["H", 1.0, 0.3333, 0.2648], ["O", 0.3959, 0.8557, 0.7633], ["O", 0.389, 0.6049, 0.7634], ["Lu", 0.9339, 0.7727, 0.7534], ["O", 0.6194, 0.5303, 0.9085], ["O", 0.5173, 0.0286, 0.9597], ["Lu", 0.1208, 0.9398, 0.8121], ["O", 0.8728, 0.9723, 0.8478], ["Lu", 0.0194, 0.1736, 0.8237], ["O", 0.5551, 0.0065, 0.8429], ["O", 0.5362, 0.7334, 0.8281], ["O", 0.2046, 0.1432, 0.8321], ["O", 0.1421, 0.3585, 0.7938], ["O", 0.7672, 0.5642, 0.7707], ["O", 0.3843, 0.3896, 0.7161], ["Lu", 0.701, 0.145, 0.6872], ["O", 0.1576, 0.321, 0.9592], ["O", 0.6491, 0.3031, 0.6582], ["O", 0.4463, 0.0955, 0.791], ["O", 0.5561, 0.0166, 0.6532], ["O", 0.9529, 0.9221, 0.7189], ["Lu", 0.7653, 0.8353, 0.6843], ["O", 0.1029, 0.0716, 0.9018], ["Tb", 0.4689, 0.8493, 0.9315], ["O", 0.2568, 0.8932, 0.8415], ["O", 0.0587, 0.5203, 0.9026], ["Tb", 0.4675, 0.2713, 0.6899], ["Lu", 0.6974, 0.1891, 0.9336], ["O", 0.2257, 0.8291, 0.7136], ["Lu", 0.7229, 0.0122, 0.8709], ["Lu", 0.2457, 0.2567, 0.8752], ["O", 0.8594, 0.1681, 0.9019], ["Tb", 0.3677, 0.5292, 0.8101], ["O", 0.7666, 0.3645, 0.8992], ["O", 0.0554, 0.5926, 0.7666], ["O", 0.6155, 0.6703, 0.7107], ["Lu", 0.414, 0.5686, 0.6843], ["O", 0.928, 0.6485, 0.7168], ["Tb", 0.3464, 0.0114, 0.7442], ["O", 0.9859, 0.9686, 0.9596], ["O", 0.922, 0.7729, 0.8207], ["O", 0.5783, 0.0312, 0.9012], ["Lu", 0.6243, 0.3992, 0.8746], ["Tb", 0.177, 0.6945, 0.8721], ["O", 0.6032, 0.7757, 0.6551], ["O", 0.8371, 0.1685, 0.9616], ["Tb", 0.9897, 0.1409, 0.9355], ["Tb", 0.1038, 0.1524, 0.6891], ["O", 0.3581, 0.6799, 0.8953], ["Lu", 0.4189, 0.0316, 0.8749], ["Lu", 0.0433, 0.4051, 0.6795], ["O", 0.6275, 0.3224, 0.8313], ["O", 0.7067, 0.6016, 0.8527], ["Lu", 0.887, 0.0373, 0.7487], ["Tb", 0.4025, 0.8522, 0.8117], ["Lu", 0.8498, 0.4522, 0.7452], ["Tb", 0.1441, 0.9438, 0.9299], ["O", 0.6399, 0.8378, 0.9592], ["Tb", 0.8711, 0.7956, 0.8714], ["Tb", 0.5018, 0.61, 0.8771], ["Tb", 0.6751, 0.1631, 0.8055], ["Lu", 0.5816, 0.526, 0.7449], ["Lu", 0.2389, 0.3814, 0.7478], ["O", 0.8399, 0.1963, 0.838], ["Tb", 0.796, 0.5055, 0.68], ["O", 0.7333, 0.9875, 0.7124], ["O", 0.1841, 0.337, 0.6592], ["Tb", 0.2112, 0.5105, 0.9318], ["O", 0.4997, 0.4566, 0.6581], ["O", 0.9837, 0.5269, 0.6558], ["O", 0.4212, 0.3907, 0.7787], ["O", 0.4216, 0.7461, 0.7089], ["O", 0.248, 0.6361, 0.8255], ["O", 0.285, 0.8836, 0.9057], ["Lu", 0.8935, 0.5416, 0.9293], ["O", 0.4215, 0.4195, 0.8467], ["O", 0.6647, 0.3465, 0.9565], ["O", 0.3045, 0.1352, 0.9581], ["O", 0.1434, 0.9044, 0.7691], ["O", 0.8819, 0.1975, 0.6587], ["O", 0.5093, 0.0983, 0.7096], ["O", 0.0505, 0.2149, 0.7303], ["O", 0.9699, 0.5284, 0.8436], ["O", 0.8601, 0.3498, 0.706], ["O", 0.0152, 0.5064, 0.9597], ["O", 0.3212, 0.6854, 0.9612], ["Tb", 0.8039, 0.5372, 0.8167], ["O", 0.9842, 0.98, 0.6588], ["Lu", 0.0528, 0.4843, 0.8041], ["Tb", 0.4197, 0.2581, 0.8123], ["O", 0.2513, 0.0879, 0.6977], ["O", 0.1097, 0.3251, 0.8596], ["O", 0.7407, 0.7839, 0.7618], ["O", 0.8466, 0.666, 0.9602], ["O", 0.8455, 0.7026, 0.6586], ["Tb", 0.3762, 0.8568, 0.6765], ["Lu", 0.6944, 0.6993, 0.9398], ["Lu", 0.9344, 0.35, 0.8732], ["O", 0.6488, 0.4082, 0.7198], ["O", 0.1937, 0.4925, 0.7142], ["O", 0.9843, 0.7415, 0.9038], ["O", 0.3009, 0.6419, 0.6557], ["O", 0.9753, 0.0168, 0.7897], ["O", 0.2041, 0.8592, 0.6524], ["Lu", 0.2383, 0.6752, 0.7388], ["O", 0.4312, 0.2221, 0.8899], ["Tb", 0.7537, 0.846, 0.8078], ["O", 0.3316, 0.4166, 0.9077], ["Tb", 0.4488, 0.3418, 0.9365], ["Tb", 0.0663, 0.8432, 0.6867], ["Tb", 0.5684, 0.8229, 0.744], ["O", 0.6949, 0.8105, 0.8957], ["O", 0.7032, 0.9971, 0.7819], ["O", 0.5131, 0.5312, 0.9616], ["O", 0.8356, 0.362, 0.7879]]}, "definitions": "The barrier for holes is the channel's valence edge less the insulator's, and that for electrons is the insulator's conduction edge less the channel's. By our own rule, the glass's valence edge passes over one filled level for every 20 anions, which in oxides usually puts it 0.2 to 0.7 eV under the highest, and with nitrogen can put it further. Its conduction edge passes over up to as many empty levels that are spread over fewer than ten atoms.", "run_times": ["r²SCAN and HSE06 on the channel's crystal in our DFT code (4 atoms): 11 s on 16 vCPUs (Intel Xeon).", "melt, quench and vibrations of the glass with PET-MAD, 6 runs (100 atoms): 1,041 to 2,554 s each on 4 vCPUs (AMD EPYC).", "r²SCAN relaxation of the glass in our DFT code, 6 runs (100 atoms): 253 to 709 s each on 16 vCPUs (Intel Xeon).", "levels of the glass in our DFT code, once with HSE06 and twice with dielectric-dependent PBE0, 6 runs (100 atoms): 587 to 785 s each on 16 vCPUs (Intel Xeon).", "melt and quench of the insulator on the channel with PET-MAD, 10 runs (282 atoms): 692 to 1,531 s each on 16 vCPUs (AMD EPYC, Intel Xeon).", "r²SCAN relaxation of the stack in our DFT code, 10 runs (372 atoms): 395 to 1,055 s each on 16 vCPUs (Intel Xeon)."]}